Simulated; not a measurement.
{"title": "Infrared bands before and after a step. PH₃(g) → PH₂* + H*, at two bonded surface atoms (bare Si and bare Si) on otherwise H-covered Si(110)", "sort": "dissociative adsorption", "process": "epitaxy on Si from the vapour, or its doping, pretreatment or contamination", "equation": "PH₃(g) → PH₂* + H*", "surface": "H-covered Si(110): unreconstructed. Each dangling bond bears H, except at the reacting site. The site is two bonded surface atoms (Si and Si), which are bare. What it costs to uncover a site isn't counted. In the equation, * marks a group on the surface.", "molecules": ["phosphine"], "series": [{"series": "dissociative adsorption, as the reaction changes (crystal: Si; face: (110); cover of the other sites: H; at two bonded surface atoms (bare Si and bare Si))", "what_changes": "the reaction", "here": "PH₃(g) → PH₂* + H*"}, {"series": "dissociative adsorption, as the face changes (reaction: PH₃(g) → PH₂* + H*; crystal: Si; cover of the other sites: H)", "what_changes": "the face", "here": "(110), at two bonded surface atoms (bare Si and bare Si)"}, {"series": "dissociative adsorption, as the crystal changes (reaction: PH₃(g) → PH₂* + H*; face: (110); cover of the other sites: H; site: two bonded surface atoms)", "what_changes": "the crystal", "here": "Si, at two bonded surface atoms (bare Si and bare Si)"}, {"series": "dissociative adsorption, as the site changes (reaction: PH₃(g) → PH₂* + H*; crystal: Si; face: (110); cover of the other sites: H)", "what_changes": "the site", "here": "at two bonded surface atoms (bare Si and bare Si)"}, {"series": "dissociative adsorption, as the site's atoms change (reaction: PH₃(g) → PH₂* + H*; crystal: Si; face: (110); cover of the other sites: H; site: two bonded surface atoms)", "what_changes": "the site's atoms", "here": "at two bonded surface atoms (bare Si and bare Si)"}], "method": {"structures": "The slab has 5 atomic layers, and was built at the bulk's r²SCAN+rVV10 lattice constants. Its lowest layer is held, as is the underside's ending of H. The top's reconstruction and cover were chosen, and weren't tested against others. A learned potential (or in a few steps a rule) proposed the step's product, and r²SCAN+rVV10 in our DFT code relaxed it and the surface before the step. Lower forms may exist. The periodic cell is 11.53 by 10.87 Å at 90°, with about 10 Å of vacuum along z. For this record each method relaxed all but the 24 held atoms again, in that same cell, by our quasi-Newton optimiser on VASP's forces, to 0.015 eV/Å unless a doubt says otherwise.", "dft": "Plane-wave PAW DFT in VASP 6.6.1, with a cutoff of 520 eV, a 2×2 mesh of k-points shifted from Γ by 0.5 and 0.5 of a step, Gaussian smearing of 0.02 eV, a dipole correction, and no spin unless a note says so. A value is r²SCAN+rVV10's unless it names another method.", "vibrations": "Each method's force constants are from central differences of its forces, at ±0.03 Å, or ±0.015 Å for an H on C, N, O, F or another H. Only the atoms whose positions are listed move: the added and the reacting groups, some other groups whose bond to H the step stretches, shortens or turns, and some of the atoms that hold them. The others are held in place, and atoms that a translation of the slab relates share their constants.", "bands": "A band gathers nearby modes with one assignment, and gives their summed intensity and their mean wavenumber, weighted by the intensities of r²SCAN+rVV10's modes. Another method's modes, and those with every moving H replaced by D, are matched by overlap, and left out where that is poor. Modes under 300 cm⁻¹ aren't given, nor the slab's own, nor most that are dark because like groups move out of phase. A band's coupling is the kinetic energy that the held neighbours would have as free masses, as a share of its own. It's stated from 4%, where the band is less sure, and the band is left out from 8%, or from 30% for a ligand's own motion. Some that are given still lie among the slab's own phonons, and would mix with them.", "assignments": "Our code makes the assignments, by each bond's share of the potential energy and the bends' kinetic energies. Shares are rough for bends, and for bonds in a ring or a bridge, so a name with a share under half is unsure too. “On” lists a group's bonded neighbours, and a dash says nothing of a bond's order. A force constant is the Cartesian one between the bond's two atoms, along the bond, and not a valence one.", "intensities": "An intensity is the usual double-harmonic one, per mole of cells, for only the named directions of the field. The normal one is from the slope of the whole cell's dipole, so it includes the slab's screening, and is that for a field in the vacuum. That slope is found from the forces in fields of ±0.1 V/Å. The in-plane one sums both directions, from PBEsol's Born charges by perturbation theory, with no dipole correction. These are rough on so few k-points, and what their sum misses zero by is taken off the slab's own heavy atoms. ", "anharmonicity": "“With anharmonicity” is an estimate for stretches of H, which takes each bond as a Morse oscillator whose exponent is from DFT's forces at ±0.06 Å, with one exponent for all of a carbon's H. It's rough for hydrogen-bonded groups."}, "known_errors": ["Against 31 measured bands of groups on semiconductors, r²SCAN+rVV10's wavenumbers (with anharmonicity for stretches of H, and otherwise harmonic) are a median 0.6% off, or 12 cm⁻¹, with 12 too high. 30 are within 6%, and the worst is 7% off. Of 23 differences of 20 cm⁻¹ or more between like bands, 23 have the right sign, and their median error is 30%. That passed our marks, which were a median of 2.5%, nine in ten within 6%, four signs in five, and differences to 50%.", "Intensities weren't checked on surfaces. In 21 measured bands of 8 small gases, r²SCAN+rVV10's are a median 18% off, and lie between 0.7 and 1.6 times the measured ones, which are themselves unsure by 10 to 20%.", "On 10 structures, letting one more shell of atoms move moved the bands above 1200 cm⁻¹ by a median of under 0.1% (at most 0.9%), and moved or split the lower ones by a median 0.7% (at most 7.4%). The former's intensities of over 10 km/mol changed by a median of under 1% (at most 87%).", "On 10 structures, a cutoff of 800 eV with finer grids (or on a metal a finer k-mesh and semicore shells) moved the bands above 1200 cm⁻¹ by a median 0.4% (at most 0.9%), and moved or split the lower ones by a median 0.2% (at most 2.1%). The former's intensities of over 10 km/mol changed by a median 3% (at most 25%).", "Wavenumbers are unscaled, and are for this one structure at rest, with its periodic images moving in phase. Overtones, Fermi resonances, line widths, temperature, other conformers and sites, and coupling to groups that are held are all left out."], "before_the_step": {"moving_atoms": "Si₂H₂", "modes_given": "6 of 12", "bands": [{"assignment": "Si–H stretch of SiH on three Si", "at": "Si8 Si9", "modes": 2, "harmonic_per_cm": {"r²SCAN+rVV10": 2141, "rev-vdW-DF2": 2066, "PBEsol": 2081}, "with_anharmonicity_per_cm": 2060, "harmonic_with_D_per_cm": 1539, "bond_Å": {"r²SCAN+rVV10": 1.496, "rev-vdW-DF2": 1.509, "PBEsol": 1.509}, "force_constant_eV_per_Å2": 15.7}, {"assignment": "bend of SiH on three Si", "at": "Si8 Si9", "modes": 4, "harmonic_per_cm": {"r²SCAN+rVV10": 626, "rev-vdW-DF2": 603, "PBEsol": 590}, "range_per_cm": [617, 636], "harmonic_with_D_per_cm": 468}], "agreement": "rev-vdW-DF2's wavenumbers lie a mean 3.6% below r²SCAN+rVV10's. PBEsol's wavenumbers lie a mean 4.3% below r²SCAN+rVV10's.", "positions_Å": "Si8 3.84 6.81 13.62; Si9 7.69 6.80 13.62; H78 3.86 5.91 14.82; H79 7.69 5.91 14.83"}, "after_the_step": {"moving_atoms": "Si₄PH₅", "modes_given": "15 of 30", "bands": [{"assignment": "P–H stretch of PH₂ on Si", "at": "P83", "modes": 2, "harmonic_per_cm": {"r²SCAN+rVV10": 2392, "rev-vdW-DF2": 2302, "PBEsol": 2285}, "range_per_cm": [2381, 2403], "with_anharmonicity_per_cm": 2302, "harmonic_with_D_per_cm": 1717, "normal_intensity_km_per_mol": {"r²SCAN+rVV10": 0.5, "rev-vdW-DF2": 0.4, "PBEsol": 0.7}, "in_plane_intensity_km_per_mol": {"PBEsol": 9.9}, "bond_Å": {"r²SCAN+rVV10": 1.419, "rev-vdW-DF2": 1.432, "PBEsol": 1.437}, "force_constant_eV_per_Å2": 19.9}, {"assignment": "Si–H stretch of SiH on three Si", "at": "Si2 Si8 Si9", "modes": 3, "harmonic_per_cm": {"r²SCAN+rVV10": 2159, "rev-vdW-DF2": 2085, "PBEsol": 2078}, "range_per_cm": [2143, 2167], "with_anharmonicity_per_cm": 2079, "harmonic_with_D_per_cm": 1552, "bond_Å": {"r²SCAN+rVV10": 1.493, "rev-vdW-DF2": 1.506, "PBEsol": 1.509}, "force_constant_eV_per_Å2": 15.9}, {"assignment": "scissor of PH₂ on Si", "at": "P83", "modes": 1, "harmonic_per_cm": {"r²SCAN+rVV10": 1073, "rev-vdW-DF2": 1045, "PBEsol": 1017}, "harmonic_with_D_per_cm": 770, "normal_intensity_km_per_mol": {"r²SCAN+rVV10": 0.7, "rev-vdW-DF2": 0.4, "PBEsol": 1.1}}, {"assignment": "rock of PH₂ on Si", "at": "P83", "modes": 1, "harmonic_per_cm": {"r²SCAN+rVV10": 684, "rev-vdW-DF2": 665, "PBEsol": 657}, "normal_intensity_km_per_mol": {"r²SCAN+rVV10": 0.1, "rev-vdW-DF2": 0.0, "PBEsol": 0.0}}, {"assignment": "bend of SiH on three Si", "at": "Si2 Si8 Si9", "mixed_with": "wag of PH₂ on Si (13%)", "modes": 7, "harmonic_per_cm": {"r²SCAN+rVV10": 632, "rev-vdW-DF2": 612, "PBEsol": 593}, "range_per_cm": [608, 655], "harmonic_with_D_per_cm": 475}, {"assignment": "Si–P stretch of PH₂ on Si", "at": "P83", "share_percent": 66, "mixed_with": "motion of the slab's own bonds (33%)", "modes": 1, "harmonic_per_cm": {"r²SCAN+rVV10": 455, "rev-vdW-DF2": 437, "PBEsol": 451}, "normal_intensity_km_per_mol": {"r²SCAN+rVV10": 1.3, "rev-vdW-DF2": 1.6, "PBEsol": 1.6}, "bond_Å": {"r²SCAN+rVV10": 2.277, "rev-vdW-DF2": 2.293, "PBEsol": 2.27}, "force_constant_eV_per_Å2": 8.9}], "agreement": "rev-vdW-DF2's wavenumbers lie a mean 3.3% below r²SCAN+rVV10's, and it agrees on the order of 2 of 2 pairs of bands 20 to 200 cm⁻¹ apart. PBEsol's wavenumbers lie a mean 4.1% below r²SCAN+rVV10's, and it agrees on the order of 2 of 2 pairs of bands 20 to 200 cm⁻¹ apart.", "positions_Å": "Si2 3.84 1.33 13.60; Si5 5.76 2.67 13.66; Si8 3.83 6.83 13.62; Si9 7.71 6.84 13.62; H78 3.79 5.99 14.85; H79 7.78 5.99 14.84; P83 5.69 3.52 15.77; H84 3.82 0.46 14.82; H85 4.32 3.87 15.73; H86 6.13 4.84 15.47"}, "difference_spectrum": {"about": "r²SCAN+rVV10's harmonic spectrum of the moving groups alone, after the step less before, for a field along the normal, with Gaussian lines 20 cm⁻¹ wide at half height. These are its largest peaks above 950 cm⁻¹ that come from the bands given, each as the km/mol of one line of the same height. A band that only shifts makes a loss beside a gain, though one of the two can be too low or too weak to be listed. Gases aren't included. Nor are any groups that were held, whose intensities can change by as much or more, as an adsorbate screens or turns them.", "peaks": [{"per_cm": 2164, "mostly": "Si–H stretch of SiH on three Si"}, {"per_cm": 2139, "mostly": "Si–H stretch of SiH on three Si"}], "held_groups": "By PBEsol's forces in fields of ±0.1 V/Å, and with each bond as a local mode, the held bonds' stretches' summed normal intensity goes from 57 to 49 km/mol for 8 Si–H."}, "run_times": ["r²SCAN+rVV10 relaxation in VASP, after a rough warm-up in PBEsol, 2 runs (82 to 86 atoms): 254 to 321 s each on 32 vCPUs (AMD EPYC).", "r²SCAN+rVV10 force constants and dipole derivatives by finite differences in VASP, after a rough warm-up in PBEsol, 4 runs (82 to 86 atoms): 2,580 to 3,425 s each on 32 vCPUs (AMD EPYC, Intel Xeon).", "r²SCAN+rVV10 forces in two fields along the normal in VASP, after a rough warm-up in PBEsol, 2 runs (82 to 86 atoms): 356 to 479 s each on 32 vCPUs (AMD EPYC).", "rev-vdW-DF2 relaxation in VASP, after a rough warm-up in PBEsol, 2 runs (82 to 86 atoms): 632 to 1,021 s each on 16 vCPUs (AMD EPYC).", "rev-vdW-DF2 force constants and dipole derivatives by finite differences in VASP, after a rough warm-up in PBEsol, 3 runs (82 to 86 atoms): 2,719 to 5,962 s each on 16 vCPUs (AMD EPYC, Intel Xeon).", "rev-vdW-DF2 forces in two fields along the normal in VASP, after a rough warm-up in PBEsol, 2 runs (82 to 86 atoms): 430 to 441 s each on 16 vCPUs (AMD EPYC).", "PBEsol relaxation in VASP, after a rough warm-up in PBEsol, 2 runs (82 to 86 atoms): 325 to 766 s each on 16 vCPUs (AMD EPYC, Intel Xeon).", "PBEsol force constants and dipole derivatives by finite differences in VASP, after a rough warm-up in PBEsol, 3 runs (82 to 86 atoms): 1,109 to 3,932 s each on 16 vCPUs (AMD EPYC, Intel Xeon).", "PBEsol Born charges by perturbation theory in VASP, after a rough warm-up in PBEsol, 2 runs (82 to 86 atoms): 1,225 to 1,288 s each on 16 vCPUs (AMD EPYC).", "PBEsol forces in two fields along the normal in VASP, after a rough warm-up in PBEsol, 2 runs (82 to 86 atoms): 242 to 245 s each on 16 vCPUs (AMD EPYC)."]}